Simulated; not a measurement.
{"material": "amorphous Zr₅₄Ta₂₇Hf₁₉ oxide", "nominal_atomic_percent": {"Hf": 6.06, "O": 68.1, "Ta": 8.61, "Zr": 17.22}, "how_its_cells_were_made": "The learned potential PET-MAD-S 1.6 cooled 6 melts of about 98 atoms (starting temperature 4100 to 4500 K) at 90 to 98 K/ps, with its pressure corrected to DFT's, to 45% of their starting temperature, and then to 300 K in a few ps. VASP, in r²SCAN+rVV10 without spin, then relaxed each glass's atoms and volume at 0 K. Springs kept the hot anions from pairing. So fast a quench leaves more disorder than a real glass has, and the composition may really crystallise or unmix.", "cell": "Number 5 of 6. One cell's values scatter about the glass's.", "atoms_in_the_cell": {"Hf": 6, "O": 66, "Ta": 8, "Zr": 17}, "structure": {"method": "A learned potential's quench, last relaxed in r²SCAN+rVV10 by our DFT code.", "cubic_cell_side_angstrom": 10.695, "positions_angstrom": {"Hf": [[6.94, 3.68, 4.07], [6.87, 1.68, 1.51], [6.82, 4.89, 0.34], [9.12, 7.39, 1.04], [5.15, 9.95, 6.92], [1.66, 3.32, 4.44]], "O": [[7.07, 0.28, 3.07], [3.68, 7.43, 8.76], [2.71, 3.09, 2.53], [0.63, 1.47, 3.98], [3.29, 4.48, 4.62], [8.2, 5.66, 1.62], [8.9, 9.22, 10.66], [8.48, 4.83, 4.82], [5.99, 8.16, 6.55], [8.36, 9.53, 5.42], [5.24, 8.71, 10.56], [7.15, 7.31, 4.55], [3.2, 8.35, 1.18], [1.02, 1.14, 1.34], [3.35, 7.68, 5.72], [10.3, 6.45, 10.11], [5.33, 2.42, 4.33], [9.04, 8.15, 7.92], [7.67, 6.09, 7.19], [2.44, 5.58, 1.55], [5.26, 5.05, 9.57], [9.79, 7.14, 5.51], [5.65, 5.23, 4.01], [1.1, 9.45, 9.42], [1.52, 8.87, 4.0], [10.24, 3.52, 0.87], [9.98, 5.21, 7.58], [10.67, 4.01, 3.44], [4.92, 1.18, 1.85], [4.89, 1.74, 7.48], [3.89, 10.22, 8.46], [1.38, 9.51, 6.58], [3.08, 3.67, 7.8], [1.78, 1.34, 7.99], [5.39, 8.98, 3.38], [7.58, 7.08, 10.06], [6.42, 3.8, 6.21], [1.11, 6.31, 4.16], [0.47, 8.69, 1.29], [1.74, 6.08, 7.17], [3.45, 2.71, 10.65], [10.06, 0.46, 6.62], [3.9, 6.93, 3.19], [0.28, 3.55, 9.28], [8.39, 2.32, 7.97], [9.2, 7.95, 2.99], [6.29, 0.27, 5.65], [3.06, 0.24, 10.63], [6.75, 0.23, 0.08], [4.59, 5.48, 6.76], [2.17, 5.24, 9.52], [8.28, 2.35, 5.37], [3.04, 0.3, 3.07], [8.16, 2.72, 2.77], [3.87, 10.29, 5.42], [7.33, 2.89, 10.68], [9.12, 1.11, 1.0], [5.9, 3.71, 1.94], [0.05, 6.26, 1.85], [6.91, 10.0, 8.26], [0.68, 3.51, 6.21], [8.25, 4.64, 9.4], [5.34, 6.13, 1.28], [7.03, 8.34, 1.54], [2.83, 1.97, 5.38], [10.12, 0.74, 9.32]], "Ta": [[8.12, 7.79, 6.21], [5.04, 7.91, 1.75], [3.01, 1.5, 1.42], [0.59, 10.66, 7.92], [3.85, 5.59, 8.54], [1.1, 4.4, 7.77], [7.03, 9.31, 10.03], [8.9, 6.39, 8.77]], "Zr": [[3.12, 9.0, 9.88], [9.79, 5.94, 3.75], [1.94, 0.05, 4.76], [8.09, 0.81, 6.51], [1.73, 7.48, 2.47], [0.87, 4.98, 0.37], [10.12, 2.28, 2.48], [4.1, 4.8, 2.64], [10.61, 10.36, 0.36], [5.04, 0.43, 3.89], [1.42, 7.56, 5.77], [7.55, 9.04, 3.47], [4.43, 3.28, 6.11], [3.54, 1.63, 8.93], [9.2, 2.58, 9.9], [8.3, 4.03, 6.78], [5.01, 6.82, 5.2]]}}, "density": {"method": "The volume that VASP's r²SCAN+rVV10 gave after the learned potential's quench.", "known_error": "It was 4% from the measured density (root mean square) in 45 oxide glasses and dense films.", "g_per_cm3": 6.96}, "thermal_conductivity": {"method": "Calculated by the harmonic theory of Allen and Feldman, in r²SCAN+rVV10 without spin, by our plane-wave PAW DFT code. That relaxed the cell's atoms again at its volume, to 0.003 eV/Å, and found its force constants by perturbation theory, at 500 eV and Γ. They were interpolated to 4×4×4 wavevectors, with the long-ranged forces of the Born charges. A mode's diffusivity sums its couplings to the others by the heat flux, and we gave that sum's delta function a Gaussian's standard deviation of 1.1 meV, which is four spacings of the lower half of the modes. The modes have Bose–Einstein statistics, and the structure is frozen at every temperature. Anharmonicity, the long free paths of sound waves, any electrons' heat and a film's interfaces are left out.", "known_error": "It usually reads low, and it failed its check on films. For about 55 bulk oxide glasses at room temperature, it gave a median 0.8 of the measured value, and 0.65 to 1.1 for eight in ten. About a quarter of those were measured as diffusivities, which we multiplied by our own heat capacities. For 19 oxide and nitride films the median was 0.8 too, but that range was 0.5 to 1.6, and it predicted the changes between one laboratory's films no better than assuming none. In–Zn and In–Ga–Zn oxides read 0.45 to 0.75, and no oxide of Hf or Zr could be checked. Other temperatures are nearly unchecked, and the cold values can be much lower still, as Si₃N₄'s was at 100 K.", "at_300_k_w_per_m_k": 0.912, "along_x_y_and_z_at_300_k_w_per_m_k": [0.915, 0.887, 0.935], "by_temperature_w_per_m_k": {"100 K": 0.43, "150 K": 0.614, "200 K": 0.748, "250 K": 0.844, "300 K": 0.912, "400 K": 0.998, "500 K": 1.05, "600 K": 1.07}}, "dielectric_response": {"method": "Perturbation theory in r²SCAN+rVV10 by our DFT code, on a shifted 2×2×2 mesh, with the ions' part from the harmonic modes at Γ. One soft mode can dominate that part in a cell.", "known_error": "These weren't themselves checked against measurements. In 356 oxide cells both constants were a median 2% above those of a method in VASP, whose static constant erred by about 25% against measured oxides. That one was 1.6 to 1.8 times too high for five of nine films with much La or Zr, and only 0.4 to 0.6 of the four highest measured constants, those of Nb₂O₅, SrTa₂O₆, LaLuO₃ and a bismuth borate.", "electronic_dielectric_constant": 4.6, "static_dielectric_constant": 22.6, "mean_born_charges_e": {"Hf": 5.2, "O": -2.57, "Ta": 5.99, "Zr": 5.32}}, "run_times": ["r²SCAN+rVV10 relaxation, perturbation theory with a field and Allen–Feldman sums in our DFT code (97 atoms): 554 s on 16 vCPUs (AMD EPYC)."]}